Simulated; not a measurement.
{"formula": "Ba3Zr2VO9", "space_group": "C2/m", "property": "band gap and magnetic moments under pressure", "method": {"name": "r²SCAN+U (U = 1 eV on V), from cells of slightly less and more volume with the shape and atoms relaxed, at 0 K", "program": "dft", "known_error": "In our tests of r²SCAN on nine mostly stiff crystals without moments, the gap's dE/d ln V was on average 1.0 eV from the measured one and its dE/dP 7 meV per GPa, though a soft crystal's error per GPa can be many times that, and those tests say nothing of a magnet's slopes."}, "notes": ["The remaining notes are on the crystal's structure and ground state.", "r²SCAN+U can choose the wrong magnetic order, or give one to a crystal that really has none.", "A U can give moments to a compound with one d electron that really has none, as it does the metal SrVO₃, and VO₂, whose ions really pair.", "With a U, an order of the d orbitals can distort a crystal far more than it really does."], "caution": "The crystal's structure or ground state is in some doubt; see the notes after the results.", "structure": {"cell": {"a": 10.038, "b": 5.851, "c": 7.137, "beta": 90.82}, "sites": [["Ba", "2a", 0, 0, 0], ["Ba", "4i", 0.334, 0, 0.3362], ["Zr", "4i", 0.3341, 0, 0.826], ["V", "2c", 0, 0, 0.5], ["O", "2b", 0, 0.5, 0], ["O", "4e", 0.25, 0.25, 0], ["O", "4i", 0.1522, 0, 0.6569], ["O", "8j", 0.0844, 0.2442, 0.3409]], "relaxed_in": "r²SCAN+U (U = 1 eV on V)", "starting_structure": "a calculated one from the Alexandria database"}, "values": {"gap_slope_with_pressure_meV_per_GPa": -17.8, "gap_slope_with_log_volume_eV": 2.86, "least_direct_gap_slope_with_log_volume_eV": 2.69, "log_moment_slope_with_log_volume": 0.69, "hydrostatic_bulk_modulus_GPa": 161}, "ground_state": {"method": "r²SCAN+U", "program": "dft", "energy_above_hull_meV_per_atom": 28, "band_gap_eV": 1.16, "magnetic_order": "antiferromagnetic"}, "notes_on_the_results": {"notes": ["With 2% less and more volume (steps of 0.02 in ln V), and the shape and atoms relaxed, in the same magnetic order, the pressure changes by +3.38 and −3.05 GPa, which is a bulk modulus of 161 GPa. Each 1% of volume changes a by 0.31%, b by 0.35% and c by 0.34%, and the angles too.", "The r²SCAN+U gap changes by −54 meV when squeezed and by +60 meV when stretched, so dE/d ln V is 2.86 eV and dE/dP is −17.8 meV per GPa.", "The least direct gap changes by −50 meV when squeezed and by +57 meV when stretched, so its dE/d ln V is 2.69 eV and its dE/dP is −16.7 meV per GPa.", "The integral of the spin density's size, which is 0.08 μB per atom, changes by −1.32% when squeezed and by +1.45% when stretched, so d ln m/d ln V is 0.69.", "The remaining notes are on the crystal's structure and ground state.", "The crystal's relaxation began in space group P-3m1 with 15 atoms in the primitive cell, and didn't keep that symmetry.", "The lowest calculated mixture of competing phases rests on the fitted energy of V, with which that metal's compounds are usually off by 0.1 eV for each of its atoms, and seldom by over 0.3. Alloys and other metal-rich compounds of V are left out in r²SCAN+U, and one of them might lower the mixture."]}, "run_times": {"this_property": ["r²SCAN+U relaxation in a fixed cell, 9 runs (30 atoms, 96 k-points, spin-polarised): from 79 s (4 steps) to 3.2 min (5 steps) on 16 vCPUs (AMD EPYC), summing to 23 min.", "r²SCAN+U single point with band energies, 3 runs (30 atoms, 96 k-points, bands at 42 k-points, spin-polarised): 57 to 59 s each on 16 vCPUs (AMD EPYC), summing to 2.9 min.", "Together these used 6.9 vCPU-hours."]}}